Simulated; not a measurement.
{"formula": "Cs2NpIr3O12", "space_group": "R-3m", "property": "relaxed structure and formation energy", "method": {"name": "r²SCAN", "program": "dft", "known_error": "On compounds of Pa to Cm in our tests, with or without rVV10, it missed over 50 measured formation enthalpies by 0.07 to 0.08 eV per atom and 147 volumes by 2.2% on average."}, "notes": ["A learned potential took the relaxation's first steps, and DFT finished it. No distortion of lower symmetry was looked for, except any that an order of spins or orbitals brings, so the crystal may be unstable against one.", "The values with spin–orbit coupling rest on a further run, with no atom moved and the spins started along c. All the others leave it out. With Pa to Cm we haven't tested the coupling's effect on the formation energy against measurement, and it can differ much between functionals and between programs.", "The hull is built from a list of measured and predicted phases of these elements, in the same method. Most of those were relaxed by a learned potential and then loosely by DFT, which in a few left the potential's cell as it was.", "In our tests the cohesive energies of 22 transition metals missed by 0.4 eV per atom on average, and a compound carries its elements' errors in proportion.", "In our tests the cohesive energies of Th to Cm missed by up to 1 eV per atom.", "The states at the Fermi level are averaged over about 0.1 eV.", "A label such as O1 counts that element's sites, in the structure's order.", "The formation energy is relative to bcc Cs, α-Np, fcc Ir and O₂ molecules.", "Our list of phases has no other structure of this formula, so none was compared.", "A partly filled 5f shell has several states in r²SCAN, and a calculation can end in one that is up to 0.1 eV per atom above the lowest, with another gap and another ranking of the magnetic orders.", "The moments on neptunium are the spins alone, without the orbital moment, which opposes the spin and is usually as large or larger. The real moments on neptunium, and their order, may be quite different, or they may vanish.", "Neptunium has no stable isotope, so this crystal is radioactive.", "r²SCAN puts the filled 5f levels of neptunium too high and the empty ones too low, which can close a gap, and then makes its magnetic order unreliable.", "Without a U, r²SCAN can turn an insulating oxide or halide with moments into a metal.", "The magnetic orders were compared without spin–orbit coupling, which is strong on Ir, and can change which is lowest.", "r²SCAN can give a metal moments that are too large, or that the real one lacks, and can choose the wrong order."], "caution": "Some of these results are doubtful; see the notes after them.", "values": {"formation_energy_eV_per_atom": -1.55, "energy_above_hull_meV_per_atom": 6, "cohesive_energy_eV_per_atom": 4.95, "band_gap_eV": 0.0, "states_at_fermi_level_per_eV_per_atom": 0.33, "unenhanced_sommerfeld_coefficient_mJ_per_K2_per_mol_of_atoms": 0.77, "density_g_per_cm3": 7.63, "volume_Å3_per_atom": 15.37, "magnetic_order": "ferrimagnetic", "kind_of_order_is_decided_in_this_method": true, "net_moment_μB_per_formula_unit": 0.28, "formation_energy_with_spin_orbit_eV_per_atom": -1.589, "band_gap_with_spin_orbit_eV": 0.0, "states_at_fermi_level_with_spin_orbit_per_eV_per_atom": 0.5, "dimensions_of_bonding": 3, "is_polar": false, "nearest_neighbours_Å": {"Ir–O": 1.91, "Np–O": 2.06, "Cs–O": 3.17}, "neighbours": {"Cs": "15 O at 3.17 to 3.62 Å [3 more O at 4.07 Å]", "Np": "6 O at 2.06 Å [NpO₆ octahedron]", "Ir": "6 O (4 at 1.91 and 2 at 1.96 Å) [IrO₆ octahedron, angles 86 to 94°]", "O1": "2 Ir at 1.91 Å (141° apart) and 2 Cs at 3.17 and 3.54 Å", "O2": "1 Ir at 1.96 Å, 1 Np at 2.06 Å and 3 Cs (1 at 3.23 and 2 at 3.62 Å)"}, "shortest_distances_of_other_pairs_Å": {"Ir–Ir": 3.59, "Np–Ir": 3.73}, "lowest_mixture_of_other_formulas": [{"formula": "CsIr2O6", "space_group": "Fd-3m", "share_of_atoms": 0.5, "formation_energy_eV_per_atom": -1.035, "structure_is_from": "Alexandria"}, {"formula": "CsNpO4", "space_group": "P2_1/c", "share_of_atoms": 0.333, "formation_energy_eV_per_atom": -2.639, "structure_is_by_analogy": true}, {"formula": "IrO2", "space_group": "P4_2/mnm", "share_of_atoms": 0.167, "formation_energy_eV_per_atom": -0.949, "structure_is_from": "the Materials Project"}], "energy_above_that_mixture_meV_per_atom": 6}, "structure": {"cell": {"a": 7.178, "c": 18.605}, "sites": [["Cs", "6c", 0, 0, 0.3824], ["Np", "3a", 0, 0, 0], ["Ir", "9d", 0.5, 0, 0.5], ["O", "18h", 0.1297, 0.8703, 0.1817], ["O", "18h", 0.1356, 0.8644, 0.9365]], "relaxed_in": "r²SCAN", "before_relaxation": {"source": "a calculated one from the Alexandria database", "space_group": "R-3m", "cell": {"a": 7.275, "c": 18.748}, "sites": [["Cs", "6c", 0, 0, 0.3825], ["Np", "3a", 0, 0, 0], ["Ir", "9d", 0.5, 0, 0.5], ["O", "18h", 0.1296, 0.8704, 0.1828], ["O", "18h", 0.1326, 0.8674, 0.9374]]}}, "notes_on_the_results": {"notes": ["Through its 6 O, Np shares corners with 6 Ir. Through its 6 O, Ir shares corners with 2 Np and 4 Ir (Ir–O–Ir 141°). That count leaves out Cs.", "In its magnetic order, a distortion strains the crystal by up to 0.2% and shifts atoms by up to 0.03 Å, which is averaged out in the structure that is given.", "Spin–orbit coupling's change in the states at the Fermi level is so large that it may come from a sharp peak in the density of states, and is then unreliable."]}, "run_times": {"relaxation_and_ground_state": ["The learned potential PET-OMat, first guess at the structure, which DFT may not use (18 atoms): 8 s on 4 vCPUs (Intel Xeon).", "r²SCAN single point, 5 runs (18 atoms): from 41 s (100 k-points, light settings) to 4.8 min (50 k-points, spin-polarised) on 4 vCPUs (Intel Xeon), summing to 9.6 min.", "r²SCAN single point, 24 runs (spin-polarised): from 20 s (18 atoms, 128 k-points, light settings) to 5.5 min (36 atoms, 64 k-points, light settings) on 16 vCPUs, summing to 46 min.", "r²SCAN relaxation, 2 runs (18 atoms, 162 k-points, spin-polarised, 6 steps): 2.3 to 4.2 min each on 16 vCPUs (Intel Xeon).", "r²SCAN single point with band energies (18 atoms, 336 k-points, bands at 239 k-points, spin-polarised): 4.5 min on 16 vCPUs (Intel Xeon).", "r²SCAN single point with density of states (18 atoms, 4×4×4 k-mesh, 8×8×8 k-mesh for the density of states, spin-polarised): 92 s on 16 vCPUs (Intel Xeon).", "r²SCAN+SOC single point with density of states (18 atoms, 4×4×4 k-mesh, 8×8×8 k-mesh for the density of states): 11 min on 16 vCPUs (Intel Xeon).", "Together these used 19 vCPU-hours."]}}